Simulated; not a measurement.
{"series": "Loss of I from GeIZ3 as a radical, in the gas", "what_changes": "the ligand Z, which stays", "about": "These values are gathered from the members' own records, and the series may have further members that aren't given here. A pair of members is compared in the methods that have both. The methods disagree on it if two put it in opposite orders, each by more than any stated margin, and it's otherwise too close to tell if one is within that margin. Signs are counted likewise. A percentage is null where the mean size is within the margin. Agreement between methods doesn't show that they're right.", "quantities": [{"quantity": "the reaction's enthalpy at 298 K, in kJ/mol", "methods_and_checks": ["Single points, in Gaussian bases, on PBE0-D3(BJ) structures, with shared vibrational and spin–orbit terms. CCSD(T) is in a triple-zeta basis, with MP2's correction to quadruple zeta. A member may never have been made. The check that follows covers only the members that are marked as within it. On 36 measured main-group bond enthalpies (nearly all to H, halogens or alkyls, and none of them to Ga or In), ωB97M-V is off by a mean of 10 kJ/mol (3.1%), and passes the marks that were set beforehand."], "members": [{"member": "GeH3I (Z = H)", "note": "It's within the check.", "ωB97M-V": 263.3, "PBE0-D3(BJ)": 275.2, "r²SCAN-D4": 268.0, "ωB97M(2)": 278.2, "CCSD(T)": 274.6}, {"member": "GeMe3I (Z = Me)", "note": "It's within the check.", "ωB97M-V": 296.1, "PBE0-D3(BJ)": 305.9, "r²SCAN-D4": 299.1, "ωB97M(2)": 311.8, "CCSD(T)": 309.6}, {"member": "GeCl3I (Z = Cl)", "note": "It's within the check.", "ωB97M-V": 230.7, "PBE0-D3(BJ)": 240.6, "r²SCAN-D4": 232.0, "ωB97M(2)": 250.8, "CCSD(T)": 250.4}, {"member": "GeI4 (Z = I)", "note": "It's within the check.", "ωB97M-V": 206.1, "PBE0-D3(BJ)": 214.4, "r²SCAN-D4": 202.6, "ωB97M(2)": 226.5, "CCSD(T)": 223.7}], "agreement": {"margin": 4.0, "all methods": {"on_each_member's_sign": {"agree": 4, "disagree": 0}, "on_each_pair's_order": {"agree": 6, "disagree": 0}}, "PBE0-D3(BJ) against ωB97M-V": {"on_each_member's_sign": {"agree": 4, "disagree": 0}, "on_each_pair's_order": {"agree": 6, "disagree": 0}, "mean_difference": 9.97, "mean_absolute_difference_as_percent_of_the_mean_size": 4.0, "mean_absolute_difference_in_changes_between_members_as_percent_of_their_mean_size": 3.6}, "r²SCAN-D4 against ωB97M-V": {"on_each_member's_sign": {"agree": 4, "disagree": 0}, "on_each_pair's_order": {"agree": 6, "disagree": 0}, "mean_difference": 1.38, "mean_absolute_difference_as_percent_of_the_mean_size": 1.3, "mean_absolute_difference_in_changes_between_members_as_percent_of_their_mean_size": 8.7}, "ωB97M(2) against ωB97M-V": {"on_each_member's_sign": {"agree": 4, "disagree": 0}, "on_each_pair's_order": {"agree": 6, "disagree": 0}, "mean_difference": 17.8, "mean_absolute_difference_as_percent_of_the_mean_size": 7.1, "mean_absolute_difference_in_changes_between_members_as_percent_of_their_mean_size": 6.9}, "CCSD(T) against ωB97M-V": {"on_each_member's_sign": {"agree": 4, "disagree": 0}, "on_each_pair's_order": {"agree": 6, "disagree": 0}, "mean_difference": 15.5, "mean_absolute_difference_as_percent_of_the_mean_size": 6.2, "mean_absolute_difference_in_changes_between_members_as_percent_of_their_mean_size": 9.7}}}, {"quantity": "the length of the bond that breaks, in Å", "methods_and_checks": ["Relaxed in PBE0-D3(BJ), in the DFT code. On 33 measured gas-phase bond lengths, PBE0-D3(BJ) is off by a mean of 0.009 Å (0.5%), and passes the marks that were set beforehand."], "members": [{"member": "GeH3I (Z = H)", "PBE0-D3(BJ)": 2.515}, {"member": "GeMe3I (Z = Me)", "PBE0-D3(BJ)": 2.548}, {"member": "GeCl3I (Z = Cl)", "PBE0-D3(BJ)": 2.476}, {"member": "GeI4 (Z = I)", "PBE0-D3(BJ)": 2.504}]}]}